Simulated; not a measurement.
{"step": "CO2* → CO* + O*", "covered_by": "CO*, 10 in the cell, or 9.8 a nm²", "face": "Ru(0001)", "about": "Part of a network of reactions for the thermal atomic layer deposition of Ru on itself. The slab was cut from the crystal at rev-vdW-DF2's lattice (a = 2.711, c = 4.276 Å), and is 6.4 Å thick, with its lowest 50% of atoms held. In rev-vdW-DF2's tests of this slab with Cl, CO and an adatom, a finer k-mesh than the energies' moved an energy of adsorption by up to 0.01 eV (0.5%), a wider cell (where the site was the same) by 0.01 eV (0.6%), and more held layers by 0.07 eV (3.3%), where the percentages are of those energies' mean size.", "method": "Plane-wave PAW DFT in our DFT code. rev-vdW-DF2 made the structures and vibrations, from starts that learned potentials proposed, and r²SCAN+rVV10, optB88-vdW and RPBE are single points on those structures. optB88-vdW is close kin to rev-vdW-DF2, so their agreement shows little. RPBE has no dispersion, so it binds large fragments too weakly, to the slab and to each other. A star marks what is adsorbed. Energies are electronic, with no zero-point energy unless they say so. PET-MAD ran with D3 dispersion. The slab is Ru64, with its lowest 32 atoms held, in a cell of 1.02 nm² by 22.5 Å, with a dipole correction. Its k-mesh is 2×2 shifted for structures and 3×3 shifted for energies, which are extrapolated from a Gaussian smearing of 0.2 eV. Each energy had a search for lower electronic states. rev-vdW-DF2's also tested for a magnet, and the other methods have spin only where it found one. In a bond or a structure the slab's atoms are marked (s) and the layer's (l), and z is from the slab's highest atom under the layer alone. Atoms count as bonded within 1.22 times the sum of their covalent radii plus 0.1 Å, and hollows of different stacking aren't told apart. Wavenumbers are with the slab held still, so by the reduced mass the stretch of a bond to one of its atoms is too low, by up to about half where that atom is much the lighter. The layer is held still too, so the stretch of a heavy atom's bond to one of its light atoms can be several times too low. The layer's copies are spectators, and whatever the equation names is added to them. Every structure has that same count, which stay whole on the slab but are arranged anew, and its energy is taken against the layer alone, as its own search arranged it, which needn't be the lowest way. What is added can squeeze the spectators into the rest of a small cell, which can cost more than on a wide face at this coverage. Only a metal atom that is added, bare or in a complex, may bond to spectators, and not if one of its ligands is their like. Any other bond to one counts as another species, and so as another step. Whether such a layer would form, or last at a process's temperature, isn't tested here. Each reactant and product is at its lowest found, in a cell of its own with the whole layer.", "the_layer_alone_in_rev-vdW-DF2": {"copies_by_their_bonds": {"C to 3 Ru": 7, "C to 1 Ru": 3}}, "search": "The learned potential PET-MAD began 18 scans and 40 guesses with the bonds half made, tried tops in 64 further arrangements of the spectators, and refined the lowest. DFT tried 3 of its lowest paths, and a lower one may exist. Moves between sites, of the spectators too, are taken to be faster than the step.", "known_errors": ["Against 15 barriers of small molecules on Ru, Rh, Ir and NiAl, derived from measurements (three are those of functionals that match molecular beams, one of them RPBE), the mean absolute error was 0.41 eV (46% of the mean size) in rev-vdW-DF2, 0.50 (55%) in r²SCAN+rVV10, 0.35 (39%) in optB88-vdW and 0.16 (18%) in RPBE. On average rev-vdW-DF2 put the 7 from the gas 0.56 eV (77%) too low, the 5 splittings on the surface 0.29 eV (31%) too low and the 3 recombinations 0.28 eV (22%) too high. In rev-vdW-DF2, 29 differences between them of over 0.2 eV (0.87 on average) were 58% off, and 86% had the right sign. So rev-vdW-DF2 missed our pass mark (0.2 eV and 25%, with differences under 50% off and 85% right in sign). RPBE met it. Trends between faces are barely tested. No measured case had a halogen, a precursor or a large ligand, or was on Mo or a silicide.", "That check is of clean faces. Among spectators only two values were checked, water's binding among O on Ru and CO's barrier to burning among O on Rh (with 0.44 of a layer, against the measured 0.5), and the mean absolute error was 0.18 eV (20% of the mean size) in rev-vdW-DF2, 0.33 (37%) in r²SCAN+rVV10, 0.18 (21%) in optB88-vdW and 0.27 (30%) in RPBE. These are too few for a pass.", "A lower arrangement may exist. A fragment that is no step's reactant has seldom had such a start.", "Of 161 random states and tops on covered faces, a search twice as long from another seed found one lower by over 0.1 eV for 29 (18%), by 1.12 eV at most, and only a higher one for 25. It found one for 1 of the 2 that had none.", "In 14 random cases with no spin in the narrower cells, VASP's r²SCAN+rVV10 gave the saddles' heights over their two ends within 0.008 eV of this program's on average (1.0% of their mean size), and 0.04 eV at worst."], "outcome": "The top is a saddle that was converged on DFT's forces, with a negative curvature along its mode. DFT relaxations from its two sides gave the structures before and after it. Those could stop at 0.05 eV/Å, so either may be a shelf and no true minimum.", "top_above_the_reactants_eV": {"covered": {"rev-vdW-DF2": 0.73, "r²SCAN+rVV10": 0.81, "optB88-vdW": 0.8, "RPBE": 1.23, "range": "0.50 eV, 56% of their mean size (0.08 eV without RPBE)"}, "clean": {"rev-vdW-DF2": 0.28, "r²SCAN+rVV10": 0.4, "optB88-vdW": 0.23, "RPBE": 0.18}}, "top_above_the_free_molecule_eV": {"covered": {"rev-vdW-DF2": 0.24, "r²SCAN+rVV10": 0.16, "optB88-vdW": 0.24, "RPBE": 1.49, "range": "1.33 eV, 250% of their mean size (0.08 eV without RPBE)", "signs": "agree"}, "clean": {"rev-vdW-DF2": -0.22, "r²SCAN+rVV10": -0.34, "optB88-vdW": -0.23, "RPBE": 0.55}}, "top_above_the_products_eV": {"covered": {"rev-vdW-DF2": 1.35, "r²SCAN+rVV10": 1.41, "optB88-vdW": 1.36, "RPBE": 1.32, "range": "0.09 eV, 7% of their mean size (0.06 eV without RPBE)"}, "clean": {"rev-vdW-DF2": 1.67, "r²SCAN+rVV10": 1.85, "optB88-vdW": 1.68, "RPBE": 1.68}}, "reaction_energy_eV": {"covered": {"rev-vdW-DF2": -0.62, "r²SCAN+rVV10": -0.6, "optB88-vdW": -0.56, "RPBE": -0.09, "range": "0.53 eV, 113% of their mean size (0.06 eV without RPBE)", "signs": "agree"}, "clean": {"rev-vdW-DF2": -1.39, "r²SCAN+rVV10": -1.45, "optB88-vdW": -1.46, "RPBE": -1.5}}, "rise_of_the_top_from_the_clean_face_eV": {"rev-vdW-DF2": 0.46, "r²SCAN+rVV10": 0.51, "optB88-vdW": 0.46, "RPBE": 0.95, "range": "0.49 eV, 82% of their mean size (0.05 eV without RPBE)", "signs": "agree"}, "rates": {"about": "By transition-state theory, at kT/h over the highest in free energy of the top and the two sides, with no tunnelling, diffusion or count of equivalent paths. Where two fragments meet, a constant is per site, and is to be multiplied by both coverages. The adsorbate's atoms vibrate harmonically on a rigid slab, with imaginary modes and those under 50 cm⁻¹ raised to that, which understates the entropy of what is loosely bound. They leave out the layer's own vibrations and the entropy of its arrangements.", "°C": [200, 300, 400], "forward": {"rev-vdW-DF2_zero_point_change_to_the_top_eV": -0.07, "rev-vdW-DF2_prefactor_over_the_top_at_300_°C_per_s": "2.4e+11", "log10_rate_constant_per_s": {"rev-vdW-DF2": [4.4, 5.6, 6.5], "r²SCAN+rVV10": [3.5, 4.9, 5.9], "optB88-vdW": [3.6, 4.9, 5.9], "RPBE": [-0.9, 1.2, 2.8], "range": [5.3, 4.4, 3.7], "range_without_RPBE": [0.9, 0.7, 0.6]}}, "backward": {"rev-vdW-DF2_zero_point_change_to_the_top_eV": 0.0, "rev-vdW-DF2_prefactor_over_the_top_at_300_°C_per_s": "6.0e+12", "log10_rate_constant_per_s": {"rev-vdW-DF2": [-1.6, 0.9, 2.7], "r²SCAN+rVV10": [-2.3, 0.4, 2.2], "optB88-vdW": [-1.8, 0.8, 2.6], "RPBE": [-1.3, 1.2, 2.9], "range": [1.0, 0.8, 0.7], "range_without_RPBE": [0.7, 0.5, 0.5]}}, "from_the_gas": {"about": "Of an ideal gas that is trapped at every collision, and then either leaves or takes this step, on 15 sites a nm². It assumes a free way to where the path begins, which may be a ready hole in the layer, so the real chance may be orders of magnitude lower.", "collisions_per_site_and_s_at_10_Pa": [12000.0, 11000.0, 10000.0], "log10_chance_per_collision_if_the_way_in_is_free": {"rev-vdW-DF2": [-5.8, -5.3, -4.9], "r²SCAN+rVV10": [-4.9, -4.6, -4.3], "optB88-vdW": [-5.7, -5.2, -4.9], "RPBE": [-19.1, -16.3, -14.3], "range": [14.2, 11.7, 10.0], "range_without_RPBE": [0.9, 0.7, 0.6]}}}, "in_rev-vdW-DF2": {"apart": {"CO2*": "no bond to the slab", "CO*": "C to 3 Ru", "O*": "O to 3 Ru"}, "along_the_path": {"before": {"eV_against_the_top_on_the_structures_mesh": -0.15, "parting_O1–C2_Å": 1.37, "bonded": "O to 2 Ru; C to 1 Ru"}, "top": {"eV_against_the_top_on_the_structures_mesh": 0.0, "parting_O1–C2_Å": 1.69, "bonded": "O to 2 Ru; C to 1 Ru"}, "after": {"eV_against_the_top_on_the_structures_mesh": -1.27, "parting_O1–C2_Å": 3.14, "bonded": "O to 3 Ru; C to 1 Ru"}}, "at_the_top": {"bonds_to_the_slab_Å": {"O1–Ru(s)": [2.06, 2.06], "C2–Ru(s)": [2.05]}, "own_bonds_Å": {"O1–C2": 1.69, "C2–O3": 1.17}, "bader_charge_e": -0.74, "bader_charges_e": {"O1": -0.77, "C2": 1.08, "O3": -1.05}, "work_function_eV": {"the_layer_alone": 6.91, "with_it": 7.1}, "wavenumbers_cm-1": "420i 123 152 266 302 409 481 613 1873", "to_the_nearest_spectators_Å": ["C2–C(l) 3.02", "C2–C(l) 3.02", "C2–C(l) 3.31"], "structure_Å": "O1 0.00 0.00 1.53; C2 1.44 -0.83 1.81; O3 1.73 -1.00 2.93; Ru(s) -0.64 -1.12 -0.06; Ru(s) 0.65 1.12 -0.06; Ru(s) 2.04 -1.17 -0.12; C(l) 2.24 2.06 1.46; C(l) -0.66 -2.97 1.46; C(l) 2.03 -4.08 1.54"}}, "notes": ["CO2* is bound differently on the clean face (O to 1 Ru (×2); C to 3 Ru), so the two faces' values are of unlike states.", "In RPBE the reactant lies above the free molecule at this structure, so barriers and rates from that state mean little there."], "doubts": ["The barrier to getting through the layer from the gas has no estimate here, and may be what limits this step."], "run_times": ["a search for a fragment's layers with the learned potential PET-MAD (104 atoms): 2,716 s on 16 vCPUs (AMD EPYC).", "anneals by molecular dynamics, and relaxations with a learned potential, and not DFT (84 atoms): 67 s on one shared H100.", "relaxations with a learned potential, and not DFT (84 atoms): 2 s on one shared H100.", "rev-vdW-DF2 relaxation of a slab in our DFT code, 4 runs (84 atoms): 60 to 220 s each on 16 vCPUs (AMD EPYC, Intel Xeon).", "rev-vdW-DF2 single point on a slab in our DFT code, with a search for lower electronic states, 3 runs (84 to 87 atoms): 22 to 662 s each on 16 vCPUs (AMD EPYC, Intel Xeon).", "a search for a fragment's poses with the learned potential PET-MAD (67 atoms): 136 s on 16 vCPUs (AMD EPYC).", "a search for a step's saddles with the learned potential PET-MAD, 2 runs (67 to 87 atoms): 309 to 1,096 s each on 16 vCPUs (AMD EPYC, Intel Xeon).", "a search for a fragment's poses among spectators with the learned potential PET-MAD (87 atoms): 316 s on 16 vCPUs (AMD EPYC).", "rev-vdW-DF2 search for a saddle and its ends in our DFT code, with the learned potential PET-MAD choosing the steps (87 atoms): 761 s on 16 vCPUs (AMD EPYC).", "r²SCAN+rVV10 single point on a slab in our DFT code, with a search for lower electronic states, 2 runs (84 to 87 atoms): 137 to 144 s each on 16 vCPUs (AMD EPYC).", "optB88-vdW single point on a slab in our DFT code, with a search for lower electronic states, 2 runs (84 to 87 atoms): 42 to 47 s each on 16 vCPUs (AMD EPYC).", "RPBE single point on a slab in our DFT code, with a search for lower electronic states, 2 runs (84 to 87 atoms): 32 to 95 s each on 16 vCPUs (AMD EPYC, Intel Xeon).", "rev-vdW-DF2 force constants of an adsorbate by finite differences in our DFT code (87 atoms): 523 s on 16 vCPUs (Intel Xeon)."]}